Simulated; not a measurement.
{"formula": "MnPd6Sb", "space_group": "P4/mmm", "property": "relaxed structure and formation energy", "method": {"name": "r²SCAN", "program": "dft", "known_error": "On magnetic metals in our tests, it missed measured formation enthalpies by 0.08 eV per atom and volumes by 2% on average. Its competing phases and elements may have used one too. Put on one zero, their energies agreed within 0.13 meV per atom in nine of ten, but about one magnetic run in fifty ended in another state."}, "notes": ["A learned potential took the relaxation's first steps, and DFT finished it. No distortion of lower symmetry was looked for, except any that an order of spins or orbitals brings, so the crystal may be unstable against one.", "The values with spin–orbit coupling rest on a further run, with no atom moved and the spins started along c. All the others leave it out.", "The hull is built from a list of measured and predicted phases of these elements, in the same method. Most of those were relaxed by a learned potential and then loosely by DFT, which in a few left the potential's cell as it was.", "In our tests the cohesive energies of 22 transition metals missed by 0.4 eV per atom on average, and a compound carries its elements' errors in proportion.", "The states at the Fermi level are averaged over about 0.1 eV.", "A label such as Pd1 counts that element's sites, in the structure's order.", "Our list of phases has no other structure of this formula, so none was compared.", "r²SCAN can give a metal moments that are too large, or that the real one lacks, and can choose the wrong order."], "values": {"formation_energy_eV_per_atom": -0.387, "energy_above_hull_meV_per_atom": 8, "cohesive_energy_eV_per_atom": 4.18, "band_gap_eV": 0.0, "states_at_fermi_level_per_eV_per_atom": 0.49, "unenhanced_sommerfeld_coefficient_mJ_per_K2_per_mol_of_atoms": 1.16, "density_g_per_cm3": 10.89, "volume_Å3_per_atom": 15.53, "magnetic_order": "antiferromagnetic", "kind_of_order_is_decided_in_this_method": true, "net_moment_μB_per_formula_unit": 0.0, "formation_energy_with_spin_orbit_eV_per_atom": -0.381, "band_gap_with_spin_orbit_eV": 0.0, "states_at_fermi_level_with_spin_orbit_per_eV_per_atom": 0.5, "dimensions_of_bonding": 3, "is_polar": false, "nearest_neighbours_Å": {"Pd–Pd": 2.75, "Mn–Pd": 2.79, "Pd–Sb": 2.79}, "neighbours": {"Mn": "12 Pd at 2.79 Å [cuboctahedron]", "Pd1": "2 Mn at 2.79 Å, 2 Sb at 2.79 Å and 8 Pd at 2.81 Å [cuboctahedron]", "Pd2": "8 Pd (2 at 2.75, 4 at 2.81 and 2 at 2.82 Å), 2 Mn at 2.79 Å and 2 Sb at 2.83 Å [cuboctahedron]", "Sb": "12 Pd (4 at 2.79 and 8 at 2.83 Å) [cuboctahedron]"}, "shortest_distances_of_other_pairs_Å": {"Mn–Sb": 3.94}, "lowest_mixture_of_other_formulas": [{"formula": "MnPd3", "space_group": "I4/mmm", "share_of_atoms": 0.5, "formation_energy_eV_per_atom": -0.364, "structure_is_from": "the Materials Project"}, {"formula": "Pd20Sb7", "space_group": "R-3", "share_of_atoms": 0.45, "formation_energy_eV_per_atom": -0.439, "structure_is_from": "the Materials Project"}, {"formula": "Pd5Sb", "space_group": "C2/m", "share_of_atoms": 0.05, "formation_energy_eV_per_atom": -0.315, "structure_is_by_analogy": true}], "energy_above_that_mixture_meV_per_atom": 8}, "structure": {"cell": {"a": 5.571, "c": 4.005}, "sites": [["Mn", "1a", 0, 0, 0], ["Pd", "2f", 0, 0.5, 0], ["Pd", "4k", 0.247, 0.247, 0.5], ["Sb", "1c", 0.5, 0.5, 0]], "relaxed_in": "r²SCAN", "before_relaxation": {"source": "a calculated one from the Alexandria database", "space_group": "P4/mmm", "cell": {"a": 5.622, "c": 4.011}, "sites": [["Mn", "1a", 0, 0, 0], ["Pd", "2f", 0, 0.5, 0], ["Pd", "4k", 0.2459, 0.2459, 0.5], ["Sb", "1c", 0.5, 0.5, 0]]}}, "notes_on_the_results": {"notes": ["The formation energy is relative to antiferromagnetic δ-Mn (lower in r²SCAN than its usual form), fcc Pd (ferromagnetic in r²SCAN, unlike the real metal; the moments lower it by about 10 meV per atom) and rhombohedral Sb.", "The relaxed crystal is itself among the listed phases, one from Alexandria."]}, "run_times": {"relaxation_and_ground_state": ["The learned potential PET-OMat, first guess at the structure, which DFT may not use (8 atoms): 14 s on 4 vCPUs (AMD EPYC).", "r²SCAN single point, 10 runs (spin-polarised): from 13 s (8 atoms, 72 k-points) to 49 s (8 atoms, 896 k-points) on 4 vCPUs (AMD EPYC), summing to 5.1 min.", "r²SCAN single point, 4 runs (spin-polarised): from 16 s (16 atoms, 180 k-points, light settings) to 64 s (32 atoms, 128 k-points, light settings) on 16 vCPUs (AMD EPYC), summing to 2.2 min.", "r²SCAN relaxation, 3 runs (spin-polarised, 4 steps): from 12 s (8 atoms, 300 k-points) to 52 s (16 atoms, 448 k-points) on 16 vCPUs (AMD EPYC), summing to 78 s.", "r²SCAN single point with band energies (16 atoms, 448 k-points, bands at 170 k-points, spin-polarised): 66 s on 16 vCPUs (AMD EPYC).", "r²SCAN single point with density of states (16 atoms, 108 k-points, 864-point k-mesh for the density of states, spin-polarised): 38 s on 16 vCPUs (AMD EPYC).", "r²SCAN+SOC single point with density of states (16 atoms, 108 k-points, 864-point k-mesh for the density of states): 13 min on 16 vCPUs (AMD EPYC).", "Together these used 5.3 vCPU-hours."]}}